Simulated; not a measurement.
{"title": "β-hydride elimination, on α-cristobalite SiO₂(101) with 4.9 single silanols per nm²: first AlMe₂(OiPr) monomer binds at O–H and loses Me as CH₄; and in this step the grafted group's OiPr gives a hydrogen to the central atom and leaves", "sort": "β-hydride elimination", "process": "Steps of this sort occur in a precursor's thermal decomposition, as in chemical vapour deposition. These molecules and this surface are one of many combinations that were calculated for comparison, and need not be a working process.", "equation": "O–AlMe(OiPr)* → O–AlHMe* + Me₂C=O", "notation": "A star marks what is bound to the surface. The atoms before a grafted atom count the surface's hydrogens that its ligands have taken, and it may be bonded to more. Me is methyl and OiPr is isopropoxo.", "surface": "α-cristobalite SiO₂(101) with 4.9 single silanols per nm², carrying the product of O–H* + AlMe₂(OiPr) → O–AlMe(OiPr)* + CH₄. Its Al atom is bonded to one O and one OH of the face's own", "molecules": ["AlMe₂(OiPr), isopropoxodimethylaluminium (DMAI)"], "series": [{"series": "on several surfaces: first AlMe₂(OiPr) monomer binds at X–H and loses Me as CH₄; and in this step the grafted group's OiPr gives a hydrogen to the central atom and leaves", "what_changes": "the surface", "here": "α-cristobalite SiO₂(101) with 4.9 single silanols per nm²"}, {"series": "on α-cristobalite SiO₂(101) with 4.9 single silanols per nm²: first MMe₂(OiPr) binds at O–H and loses Me as CH₄; and in this step the grafted group's OiPr gives a hydrogen to the central atom and leaves", "what_changes": "the central atom M", "here": "Al"}], "method": {"slab": "The slab was cut from the bulk crystal, with two sheets of tetrahedra. Its lowest layers are held at the bulk's places, and their cut bonds are capped with H. Its top was annealed with the learned potential PET-MAD-S 1.6, and r²SCAN+rVV10 then chose among several forms. The cell has r²SCAN+rVV10's own lattice constants. For this record DFT relaxed all but the 40 held atoms of the slab's 127 (AlSi₃₂C₄H₂₅O₆₅), in a periodic cell of 12.86 by 12.86 Å at 99° (1.63 nm²) that is 25 Å high.", "dft": "Plane-wave PAW DFT in our DFT code, with a cutoff of 540 eV (around which the plane waves fade out), the Γ point alone, Gaussian smearing of 0.01 eV and a dipole correction. Each gas is one molecule in a box, at the same cutoff. Structures were converged on r²SCAN+rVV10's own forces, to 0.03 eV/Å unless a doubt says otherwise, by our optimiser, in which a learned potential only chooses the next point. Each energy is then a single point with a search for lower electronic states, magnetic ones included. The values in HSE06-D3(BJ), rev-vdW-DF2, RPBE and ωB97M-V are such single points on r²SCAN+rVV10's structures, and not those methods' own minima or saddles. RPBE has no dispersion term, so can put a state that dispersion binds, as it does a large adsorbed molecule, far too high.", "search": "Paths were searched with the potential PET-MAD (PET-MAD-S 1.6, learned from r²SCAN without spin), with D3(BJ) added. From 1 choice of reacting atoms it relaxed 198 poses with the bonds half made, tried to climb from 10 of them to saddles, and drove the bonds from 20 other starts, and found 20 paths, repeats included. A second learned potential made 128 further searches for saddles. The path that is given began as the second potential's proposal. 4 of the lowest paths were then tried in DFT. The record gives one that runs downhill from the gas if there is one, and otherwise the lowest, preferring those without side reactions. Each saddle has a negative curvature in DFT, and was followed down on both sides. A lower path, or another reaction altogether, may exist.", "clusters": "A value “on a cluster” is the slab's in ωB97M-V, plus the named method's less ωB97M-V's on C4H19AlO4Si2, which is cut from each structure around the reacting atoms, with H on its 7 cut bonds. A gas is its own cluster. Those runs are our DFT code's, all-electron and scalar-relativistic, with the functionals in x2c-TZVPPall with added diffuse functions, and with no counterpoise correction. CCSD(T) is on restricted Hartree–Fock orbitals, with a frozen core and frozen natural orbitals, in x2c-TZVPPall, and MP2 adds the step to x2c-QZVPPall with diffuse functions, without extrapolating. Whatever the cluster leaves out, such as most of a molecule's binding by dispersion, stays the hybrid's. As a test of the cut, the change from r²SCAN+rVV10 to ωB97M-V in the barrier differs by 0.01 eV between cluster and slab, or 1% of that value.", "zero_point_terms": "They are harmonic, from the vibrations of 19 atoms at and around the reacting bonds, with all the others held. Each is for r²SCAN+rVV10's own states, and needn't suit a method whose value is between others.", "warnings": "The optimiser's points go through the program's interface for dynamics, which can warn of a trajectory's energy whenever the search jumps to an unrelated structure. A real change of electronic state at a given structure shows against its single point, and is then listed as a doubt."}, "known_errors": ["This sort of step hasn't been checked against measurements. Where 17 of our saddles' energies from the gas were set against experiments, mostly for small molecules on silicon and metals, r²SCAN+rVV10 was off by 0.38 eV on average (70% of their mean size), and too low in 16. On the same structures the error was 0.30 eV (55%) in rev-vdW-DF2, 0.28 eV (51%) in RPBE.", "In 97 random steps of this kind, searched with one potential, a second search with twice the tries found a path more than 0.1 eV lower, or one with no barrier, in 16, where barriers averaged 0.9 eV. Three slower ones hadn't ended, and neither search can find a mechanism that wasn't among its routes.", "On our structures, mostly of non-metals, VASP's single points repeated 133 of r²SCAN+rVV10's barriers to 0.008 eV on average (1% of their mean size), and 159 reaction energies to 0.012 eV (1%). A finer k-mesh moved such values by under 0.01 eV on average (under 1%), and by 0.17 eV at most.", "Energies are electronic ones, extrapolated to no smearing, with no zero-point, thermal or entropy terms and no spin–orbit coupling. They hold for this slab and coverage, and the slab's size wasn't varied for this case."], "doubts": ["Some of these results are doubtful; see the notes after them."], "reacting_bonds": {"site_and_mechanism": "from a CH bonded to two C and one O", "bonds_to_form": ["Al112–H124"], "bonds_to_break": ["C118–H124"], "bonds_free_to_break_or_stay": ["Al112–O120"]}, "outcome": "One saddle was found on the path. The path's largest rise is from the surface before the step to the products apart.", "values": [{"quantity": "barrier", "definition": "The energy of the saddle less that of the surface before the step. The path itself starts 0.43 eV above the latter, and no barrier between those two was calculated.", "eV": {"r²SCAN+rVV10": 2.38, "CCSD(T) on a cluster": 2.62, "HSE06-D3(BJ)": 2.45, "rev-vdW-DF2": 2.31, "RPBE": 2.11, "ωB97M-V": 2.51}, "agreement": "The slab's 4 methods with dispersion span 0.20 eV, or 8% of r²SCAN+rVV10's value.", "zero_point_term_to_add_eV": {"r²SCAN+rVV10": -0.18}}, {"quantity": "reverse barrier", "definition": "The energy of the saddle less that of the path's end.", "eV": {"r²SCAN+rVV10": 0.51, "CCSD(T) on a cluster": 0.68, "HSE06-D3(BJ)": 0.57, "rev-vdW-DF2": 0.53, "RPBE": 0.57, "ωB97M-V": 0.65}, "agreement": "The slab's 4 methods with dispersion span 0.14 eV, or 27% of r²SCAN+rVV10's value.", "zero_point_term_to_add_eV": {"r²SCAN+rVV10": -0.01}}, {"quantity": "largest rise", "definition": "Each method's own largest rise from one state to a later one, between the reactants and the products, among the states that it calculated. In r²SCAN+rVV10 it's from the surface before the step to the products apart.", "eV": {"r²SCAN+rVV10": 2.73, "CCSD(T) on a cluster": 2.76, "HSE06-D3(BJ)": 2.69, "rev-vdW-DF2": 2.54, "RPBE": 2.11, "ωB97M-V": 2.71}, "agreement": "The slab's 4 methods with dispersion span 0.19 eV, or 7% of r²SCAN+rVV10's value.", "zero_point_term_to_add_eV": {"r²SCAN+rVV10": -0.24}}, {"quantity": "reaction energy", "definition": "The energy of the products apart less that of the surface before the step. It's negative where the step releases energy. The surface after was relaxed from this path's end, and may not be in its lowest form.", "eV": {"r²SCAN+rVV10": 2.73, "CCSD(T) on a cluster": 2.76, "HSE06-D3(BJ)": 2.69, "rev-vdW-DF2": 2.54, "RPBE": 1.79, "ωB97M-V": 2.71}, "agreement": "The slab's 4 methods with dispersion agree on the sign, and span 0.19 eV, or 7% of r²SCAN+rVV10's value. RPBE, without dispersion, has the same sign as r²SCAN+rVV10.", "zero_point_term_to_add_eV": {"r²SCAN+rVV10": -0.24}}, {"quantity": "reaction energy to the lowest product found", "definition": "The same equation's energy, to the lowest product of a separate search over sites and conformers, which a learned potential proposed and DFT relaxed. No path to that product was calculated. This case's series take this value. Its route or site, before it relaxed: from a CH bonded to two C and one O. In it Al112 is bonded to H124, O98, C113 and O104; H124 is bonded to Al112.", "eV": {"r²SCAN+rVV10": 2.59, "HSE06-D3(BJ)": 2.56, "rev-vdW-DF2": 2.38, "RPBE": 1.65, "ωB97M-V": 2.56}, "agreement": "The slab's 4 methods with dispersion agree on the sign, and span 0.21 eV, or 8% of r²SCAN+rVV10's value. RPBE, without dispersion, has the same sign as r²SCAN+rVV10."}, {"quantity": "reaction energy before anything leaves", "definition": "The energy of the path's end less that of the surface before the step.", "eV": {"r²SCAN+rVV10": 1.87, "CCSD(T) on a cluster": 1.94, "HSE06-D3(BJ)": 1.88, "rev-vdW-DF2": 1.77, "RPBE": 1.54, "ωB97M-V": 1.86}, "agreement": "The slab's 4 methods with dispersion agree on the sign, and span 0.11 eV, or 6% of r²SCAN+rVV10's value. RPBE, without dispersion, has the same sign as r²SCAN+rVV10.", "zero_point_term_to_add_eV": {"r²SCAN+rVV10": -0.17}}, {"quantity": "desorption energy of what leaves", "definition": "The energy of the products apart less that of the path's end. It includes the surface's relaxation afterwards, and no barrier to it was searched for.", "eV": {"r²SCAN+rVV10": 0.86, "CCSD(T) on a cluster": 0.82, "HSE06-D3(BJ)": 0.81, "rev-vdW-DF2": 0.77, "RPBE": 0.25, "ωB97M-V": 0.85}, "agreement": "The slab's 4 methods with dispersion agree on the sign, and span 0.09 eV, or 10% of r²SCAN+rVV10's value. RPBE, without dispersion, has the same sign as r²SCAN+rVV10.", "zero_point_term_to_add_eV": {"r²SCAN+rVV10": -0.06}}], "rate_constants": {"about": "log₁₀ of rates in s⁻¹ over one saddle at one site, by harmonic transition-state theory. Each takes its method's energies, and r²SCAN+rVV10's quantum vibrations of the atoms that the zero-point terms cover, with those under 50 cm⁻¹ raised to that. The spread is that of the methods with dispersion. It isn't the whole error, since tunnelling, other paths, anharmonic motion and the other atoms' entropy are left out. None is given where a barrier is too low for the theory, or from a molecule that the method binds by under 3kT. They haven't been checked against measurements, and aren't rates of growth or etching.", "tables": [{"of": "From the surface before the step over the saddle. The products lie above this saddle, so the whole step can be far slower.", "rates": [{"celsius": 100, "log10_per_second": {"r²SCAN+rVV10": -16.7, "CCSD(T) on a cluster": -19.9, "HSE06-D3(BJ)": -17.6, "rev-vdW-DF2": -15.6, "RPBE": -13.0, "ωB97M-V": -18.4}, "spread_in_decades": 4.3}, {"celsius": 200, "log10_per_second": {"r²SCAN+rVV10": -10.3, "CCSD(T) on a cluster": -12.8, "HSE06-D3(BJ)": -11.0, "rev-vdW-DF2": -9.5, "RPBE": -7.4, "ωB97M-V": -11.6}, "spread_in_decades": 3.3}, {"celsius": 300, "log10_per_second": {"r²SCAN+rVV10": -6.1, "CCSD(T) on a cluster": -8.2, "HSE06-D3(BJ)": -6.7, "rev-vdW-DF2": -5.4, "RPBE": -3.7, "ωB97M-V": -7.2}, "spread_in_decades": 2.8}, {"celsius": 400, "log10_per_second": {"r²SCAN+rVV10": -3.1, "CCSD(T) on a cluster": -4.9, "HSE06-D3(BJ)": -3.7, "rev-vdW-DF2": -2.6, "RPBE": -1.1, "ωB97M-V": -4.1}, "spread_in_decades": 2.3}]}, {"of": "Backwards from the path's end over the saddle. The molecule can desorb instead, so this doesn't rank gases by how readily they react.", "rates": [{"celsius": 100, "log10_per_second": {"r²SCAN+rVV10": 5.6, "CCSD(T) on a cluster": 3.4, "HSE06-D3(BJ)": 4.8, "rev-vdW-DF2": 5.3, "RPBE": 4.8, "ωB97M-V": 3.8}, "spread_in_decades": 2.2}, {"celsius": 200, "log10_per_second": {"r²SCAN+rVV10": 7.1, "CCSD(T) on a cluster": 5.3, "HSE06-D3(BJ)": 6.4, "rev-vdW-DF2": 6.8, "RPBE": 6.4, "ωB97M-V": 5.6}, "spread_in_decades": 1.8}, {"celsius": 300, "log10_per_second": {"r²SCAN+rVV10": 8.0, "CCSD(T) on a cluster": 6.5, "HSE06-D3(BJ)": 7.5, "rev-vdW-DF2": 7.8, "RPBE": 7.5, "ωB97M-V": 6.8}, "spread_in_decades": 1.5}, {"celsius": 400, "log10_per_second": {"r²SCAN+rVV10": 8.7, "CCSD(T) on a cluster": 7.4, "HSE06-D3(BJ)": 8.2, "rev-vdW-DF2": 8.5, "RPBE": 8.2, "ωB97M-V": 7.6}, "spread_in_decades": 1.3}]}]}, "states": {"about": "All of these are r²SCAN+rVV10's, unless a key names another method. An atom's number is its place in the cell, and a bonded neighbour is any atom within about 1.3 times the sum of the covalent radii, which at a saddle can be a mere contact. Energies count from the surface before the step, with any arriving gas far away. An imaginary wavenumber is from DFT's curvature along a direction that the optimiser's model gave, so its size is a lower limit. Stiff vibrations are the harmonic ones above 1300 cm⁻¹, of the atoms around the reacting bonds alone. A slab's gap and edges are those of the whole thin slab at its k-points, surface states and underside included, so they aren't the material's own. Where a molecule has no bound empty level, its LUMO is a state of its box. The dipole is the whole cell's, and is positive where its positive end is on top.", "in_order": [{"state": "the surface before the step", "is": "a minimum", "energy_eV": 0.0, "lengths_Å": {"Al112–H124": 2.81, "C118–H124": 1.1, "Al112–O120": 1.74}, "bonded_neighbours_Å": {"Al112": "O98 1.73, O120 1.74, O104 1.99, C113 1.94", "C118": "H124 1.10, O120 1.43, C117 1.52, C119 1.52", "O120": "C118 1.43, Al112 1.74", "H124": "C118 1.10"}, "bader_charges_e": {"Al112": 2.52, "C118": 0.57, "O120": -1.39, "H124": -0.03}, "gap_eV": {"r²SCAN+rVV10": 5.28, "HSE06-D3(BJ)": 6.23}, "band_edges_from_the_vacuum_eV": {"r²SCAN+rVV10": {"highest_filled": -6.73, "lowest_empty": -1.45}, "HSE06-D3(BJ)": {"highest_filled": -7.49, "lowest_empty": -1.26}}, "dipole_e_Å": 0.06}, {"state": "the path's start", "is": "a minimum", "energy_eV": 0.43, "lengths_Å": {"Al112–H124": 3.2, "C118–H124": 1.1, "Al112–O120": 1.7}}, {"state": "the saddle", "is": "a saddle", "energy_eV": 2.38, "lengths_Å": {"Al112–H124": 1.65, "C118–H124": 2.03, "Al112–O120": 1.87}, "angles_deg": {"C118–H124–Al112": 81, "O120–Al112–H124": 88}, "imaginary_wavenumber_per_cm": 292, "bonded_neighbours_Å": {"Al112": "H124 1.65, O98 1.72, O120 1.87, C113 1.95, C118 2.41", "C118": "O120 1.28, C119 1.48, C117 1.49, Al112 2.41", "O120": "C118 1.28, Al112 1.87", "H124": "Al112 1.65"}, "bader_charges_e": {"Al112": 2.47, "C118": 0.87, "O120": -1.38, "H124": -0.66}, "gap_eV": {"r²SCAN+rVV10": 3.89, "HSE06-D3(BJ)": 4.81}, "dipole_e_Å": 0.54, "other_bonds_since_the_reactants": "O104–Al112 parted"}, {"state": "the path's end", "is": "a minimum", "energy_eV": 1.87, "lengths_Å": {"Al112–H124": 1.59, "C118–H124": 3.31, "Al112–O120": 1.92}, "bonded_neighbours_Å": {"Al112": "H124 1.59, O98 1.74, O120 1.92, C113 1.96", "C118": "O120 1.24, C119 1.48, C117 1.48", "O120": "C118 1.24, Al112 1.92", "H124": "Al112 1.59"}, "bader_charges_e": {"Al112": 2.46, "C118": 0.95, "O120": -1.34, "H124": -0.77}, "gap_eV": {"r²SCAN+rVV10": 3.3, "HSE06-D3(BJ)": 4.37}, "dipole_e_Å": 0.45, "other_bonds_since_the_reactants": "O104–Al112 parted"}, {"state": "the surface after the step", "is": "a minimum", "lengths_Å": {"Al112–H124": 1.61}, "stiff_vibrations_per_cm": [1449, 1459, 1836, 3009, 3071, 3079, 3834], "bonded_neighbours_Å": {"Al112": "H124 1.61, O98 1.73, O105 2.01, C113 1.95", "H124": "Al112 1.61"}, "bader_charges_e": {"Al112": 2.46, "H124": -0.75}, "gap_eV": {"r²SCAN+rVV10": 5.36, "HSE06-D3(BJ)": 6.16}, "band_edges_from_the_vacuum_eV": {"r²SCAN+rVV10": {"highest_filled": -6.9, "lowest_empty": -1.54}, "HSE06-D3(BJ)": {"highest_filled": -7.52, "lowest_empty": -1.36}}, "dipole_e_Å": -0.05, "other_bonds_since_the_reactants": "O105–Al112 formed, and O104–Al112 parted"}, {"state": "the leaving gas", "is": "a molecule of C₃H₆O", "bonded_neighbours_Å": {"C118": "O120 1.21, C117 1.51, C119 1.51", "O120": "C118 1.21"}, "bader_charges_e": {"C118": 1.08, "O120": -1.19}, "homo_lumo_gap_eV": {"r²SCAN+rVV10": 4.62, "HSE06-D3(BJ)": 6.01}}]}, "structures": {"about": "Positions in Å of the reacting groups and the atoms that hold them, with the vacuum along +z. The slab is periodic in its plane, so two bonded atoms may be printed a cell apart. The minima and saddles are r²SCAN+rVV10's.", "the path's start": "O98 1.61 11.32 13.85; O104 4.58 11.55 14.10; Al112 2.86 11.53 15.04; C113 2.84 13.25 15.98; C117 3.86 8.31 17.34; C118 2.75 9.08 16.62; C119 1.97 8.18 15.69; O120 3.34 10.14 15.91; H121 3.44 7.51 17.94; H122 4.43 8.98 17.98; H123 4.54 7.88 16.60; H124 2.07 9.49 17.38; H125 1.18 8.73 15.17; H126 2.64 7.75 14.94; H127 1.50 7.35 16.23", "the saddle": "O98 1.29 11.19 13.91; O104 5.02 11.68 14.28; Al112 1.78 11.17 15.56; C113 2.19 12.87 16.42; C117 2.95 8.97 17.82; C118 2.70 9.10 16.36; C119 2.17 7.93 15.62; O120 3.26 10.05 15.72; H121 2.14 8.46 18.33; H122 3.15 9.94 18.27; H123 3.86 8.36 17.92; H124 0.94 10.10 16.48; H125 1.69 8.24 14.69; H126 3.05 7.33 15.35; H127 1.49 7.33 16.22", "the path's end": "O98 1.31 11.28 13.83; O104 5.00 11.68 14.30; Al112 1.24 11.00 15.54; C113 1.57 12.62 16.58; C117 4.66 8.79 16.68; C118 3.32 8.95 16.06; C119 2.48 7.75 15.83; O120 2.92 10.09 15.78; H121 4.51 8.90 17.76; H122 5.32 9.59 16.35; H123 5.08 7.81 16.49; H124 0.16 9.93 16.01; H125 1.45 8.01 15.58; H126 2.93 7.21 14.99; H127 2.52 7.08 16.68"}, "notes_on_the_results": {"doubts": ["The path's start lies 0.43 eV above the surface before the step. No path up to it was converged, so a higher saddle may lie there."]}, "run_times": ["search for the lowest product with the learned potential PET-MAD and D3(BJ), 2 runs (127 to 132 atoms): 470 to 746 s each on 16 vCPUs (AMD EPYC).", "first guesses at the step's saddles with the learned potential PET-MAD and D3(BJ), 2 runs (127 to 132 atoms): 295 to 565 s each on 16 vCPUs (AMD EPYC).", "relaxations with a learned potential, and not DFT, 2 runs (117 to 127 atoms): 10 to 65 s each on one shared H100.", "checks of the proposed structures with the learned potential PET-MAD and D3(BJ), 3 runs (127 to 132 atoms): 47 to 364 s each on 8 vCPUs (AMD EPYC, Intel Xeon).", "r²SCAN+rVV10 relaxation in our DFT code, with the learned potential PET-MAD choosing the steps, 10 runs (112 to 127 atoms): 32 to 204 s each on 16 vCPUs (AMD EPYC, Intel Xeon).", "r²SCAN+rVV10 single point in our DFT code, with a search for lower electronic states, 13 runs (112 to 127 atoms): 43 to 218 s each on 16 vCPUs (AMD EPYC, Intel Xeon, Intel Xeon 6975P-C).", "r²SCAN+rVV10 relaxation of a molecule in our DFT code, with the learned potential PET-MAD choosing the steps, 2 runs (10 to 20 atoms): 37 to 46 s each on 8 vCPUs (AMD EPYC, Intel Xeon).", "r²SCAN+rVV10 single point of a molecule in our DFT code, with a search for lower electronic states, 2 runs (10 to 20 atoms): 35 to 254 s each on 8 vCPUs (AMD EPYC, Intel Xeon).", "search for the step's paths with the learned potential PET-MAD and D3(BJ) (127 atoms): 1,539 s on 16 vCPUs (Intel Xeon).", "searches for saddles and their ends with a learned potential, and not DFT, 3 runs (127 atoms): 24 to 145 s each on one shared H100.", "turning groups about their bonds, with no energies: 3 s on 4 vCPUs (AMD EPYC).", "r²SCAN+rVV10 search for saddles and their ends in our DFT code, with the learned potential PET-MAD choosing the steps (127 atoms): 837 s on 16 vCPUs (Intel Xeon).", "rev-vdW-DF2 single point in our DFT code, with a search for lower electronic states, 2 runs (117 to 127 atoms): 57 to 107 s each on 16 vCPUs (AMD EPYC, Intel Xeon).", "RPBE single point in our DFT code, with a search for lower electronic states, 2 runs (117 to 127 atoms): 31 to 51 s each on 16 vCPUs (AMD EPYC, Intel Xeon 6975P-C).", "HSE06-D3(BJ) single point in our DFT code, with a search for lower electronic states (117 atoms): 25 s on one H100.", "ωB97M-V single point in our DFT code, with a search for lower electronic states (117 atoms): 25 s on one H100.", "rev-vdW-DF2 single point of a molecule in our DFT code, with a search for lower electronic states (10 atoms): 33 s on 8 vCPUs (Intel Xeon).", "RPBE single point of a molecule in our DFT code, with a search for lower electronic states (10 atoms): 21 s on 8 vCPUs (AMD EPYC).", "HSE06-D3(BJ) single point of a molecule in our DFT code, with a search for lower electronic states (10 atoms): 40 s on 8 vCPUs (AMD EPYC).", "ωB97M-V single point of a molecule in our DFT code, with a search for lower electronic states (10 atoms): 125 s on 8 vCPUs (Intel Xeon).", "HSE06-D3(BJ) single point in our DFT code, with a search for lower electronic states (127 atoms): 27 s on one H200.", "ωB97M-V single point in our DFT code, with a search for lower electronic states (127 atoms): 551 s on 16 vCPUs (AMD EPYC).", "rev-vdW-DF2 single points on 3 structures in our DFT code, with a search for lower electronic states (127 atoms): 326 s on 16 vCPUs (Intel Xeon).", "RPBE single points on 3 structures in our DFT code, with a search for lower electronic states (127 atoms): 135 s on 16 vCPUs (Intel Xeon).", "HSE06-D3(BJ) single points on 3 structures in our DFT code, with a search for lower electronic states (127 atoms): 46 s on one H100.", "ωB97M-V single points on 3 structures in our DFT code, with a search for lower electronic states (127 atoms): 92 s on one H100.", "r²SCAN+rVV10 force constants by finite differences in our DFT code, 4 runs (117 to 127 atoms): 689 to 1,995 s each on 16 vCPUs (Intel Xeon, Intel Xeon 6975P-C).", "r²SCAN+rVV10 force constants by finite differences in our DFT code (10 atoms): 293 s on 8 vCPUs (AMD EPYC).", "single points of a molecule or a capped cluster in HSE06-D3(BJ), ωB97M-V, r²SCAN+rVV10, in a triple-zeta basis, in our DFT code, 5 runs (10 to 30 atoms): 18 to 237 s each on 8 vCPUs (Intel Xeon).", "CCSD(T) of a molecule or a capped cluster in a triple-zeta basis, with MP2 in a quadruple-zeta one, in our DFT code, 3 runs (30 atoms): 171 to 302 s each on 32 vCPUs (AMD EPYC, Intel Xeon).", "CCSD(T) of a molecule or a capped cluster in a triple-zeta basis, with MP2 in a quadruple-zeta one, in our DFT code (20 atoms): 111 s on 16 vCPUs (Intel Xeon).", "CCSD(T) of a molecule or a capped cluster in a triple-zeta basis, with MP2 in a quadruple-zeta one, in our DFT code (10 atoms): 54 s on 8 vCPUs (Intel Xeon)."]}